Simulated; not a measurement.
{"formula": "Hf3Al3C5", "space_group": "P6_3/mmc", "property": "vacancy", "of": {"defect": "Hf vacancy", "site": ["Hf", "4f", "1/3", "2/3", 0.5944], "charge": 0}, "method": {"name": "r²SCAN supercell, relaxed in a fixed cell", "program": "dft", "known_error": "In 25 pure metals the vacancy's energy was 0.3 eV from the measured one on average and up to 1.1 eV off; no alloy or metallic compound was checked, and of magnetic compounds only two oxides, whose O vacancies were 0.3 and 0.9 eV too high."}, "notes": ["It is in a supercell of 154 atoms that repeats every 8.8 Å.", "Its cell was run without spin, so no moment was looked for.", "In the compound the chemical potential of Hf is at most its element's, and wherever it is lower, the vacancy costs less by as much.", "An element's sites are numbered in the order in which the structure lists them.", "The values leave out spin–orbit coupling."], "structure": {"cell": {"a": 3.319, "c": 27.392}, "sites": [["Hf", "2a", 0, 0, 0], ["Hf", "4f", "1/3", "2/3", 0.5944], ["Al", "2b", 0, 0, 0.25], ["Al", "4f", "1/3", "2/3", 0.1765], ["C", "2c", "1/3", "2/3", 0.25], ["C", "4e", 0, 0, 0.151], ["C", "4f", "1/3", "2/3", 0.0497]], "relaxed_in": "r²SCAN", "starting_structure": "a calculated one from the Materials Project"}, "values": {"formation_energy_with_its_atom_put_in_its_element_eV": 5.82, "the_same_with_no_atom_moved_eV": 7.98, "element_as": "hcp Hf (space group P6_3/mmc)", "change_of_net_moment_muB": null}, "ground_state": {"method": "r²SCAN", "program": "dft", "energy_above_hull_meV_per_atom": 0, "magnetic_order": "none"}, "notes_on_the_results": {"notes": ["Of the sites that DFT relaxed, the cheapest is Hf2. The energy with no atom moved is rough, since it adds the gain by relaxing as found on the relaxation's coarser k-points.", "Relaxing moves the nearest atoms: 6 C by 0.14 Å outwards on average. The distances that shorten by 0.4 Å or more, to under 3.6 Å, are 3 Al–C from 2.71 to 2.30 Å.", "The final run's finer k-points raised the vacancy's energy by 0.43 eV, which is included. A learned potential (PET-OMat) gave DFT its first guesses, and found no other low minimum by pushing the atoms around this vacancy. Four further starting structures for DFT had two opposite C inside the vacancy as a dimer, which published calculations find lowest in rock-salt carbides of Ti, Zr, Hf and V, though not of Nb or Ta (Smirnova et al., arXiv:2310.04841). Those gave no lower form. Also relaxed: Hf1 from its first guess, 1.76 eV higher (its largest move is Al's 0.19 Å); Hf2 from a starting structure with a dimer, 6.18 eV higher (its largest move is C's 3.38 Å and its shortest new contact is C–C at 1.50 Å); Hf2 from a starting structure with a dimer, 7.10 eV higher (its largest move is C's 2.84 Å and its shortest new contact is C–C at 1.54 Å); Hf1 from a starting structure with a dimer, 7.45 eV higher; Hf1 from a starting structure with a dimer, 7.57 eV higher. That comparison is only on the relaxation's coarser k-points."]}, "run_times": {"this_property": ["Choice of a supercell: 1 s on 16 vCPUs (Intel Xeon).", "The learned potential PET-OMat, relaxations of a supercell with a vacancy (153 atoms, 2 defect positions): 79 s on 16 vCPUs (Intel Xeon).", "r²SCAN relaxation in a fixed cell, 7 runs (9 k-points): from 67 s (153 atoms, 5 steps) to 6.6 min (153 atoms, 14 steps) on 16 vCPUs (AMD EPYC), summing to 22 min.", "r²SCAN single point, 5 runs: from 46 s (153 atoms, 9 k-points) to 11 min (153 atoms, 147 k-points) on 16 vCPUs (AMD EPYC), summing to 25 min.", "r²SCAN single point (22 atoms, 63 k-points): 54 s on 4 vCPUs (Intel Xeon Platinum 8259CL).", "Together these used 13 vCPU-hours.", "Its runs, timed or not, include those on the perfect crystal, but not any shared ones behind its element's energy."]}}